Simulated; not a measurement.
{"material": "amorphous C₇₂Si₂₁H₇ at 1.979 g/cm³", "family": "covalent amorphous films", "design": {"base": "C", "second": "H", "second_percent": 7, "third": "Si", "third_percent": 21, "fourth": null, "fourth_percent": 0, "packing": 70}, "nominal_atomic_percent": {"C": 72.0, "H": 7.0, "Si": 21.0}, "method": "One cell of this glass, which learned potentials quenched from the melt and DFT then relaxed. One cell's values scatter about the glass's. Springs hindered gas molecules from forming while it was hot, and where there is Si they also hinder any O from bonding to C or H. The density is an input. So fast a quench leaves far more dangling bonds than a real film has, and the composition may really crystallise or unmix. VASP then calculated the cells in r²SCAN+rVV10 at one k-point, without spin. A cell counts as relaxed if no force is over 0.15 eV/Å. A learned potential proposes how the ions follow a strain or a field, and directions in which it slides are pinned. That can leave one cell's modulus a fifth too high. The moduli are Voigt's averages, an upper bound. Neighbours are counted within 0.4 Å of the sum of their covalent radii but not across four-membered rings, and their means are over the atoms other than hydrogen. The mean bond length averages each kind of bond's median, and leaves out bonds to hydrogen. The formation energy is from the elements' crystals and molecules, whose runs had their own cutoff and k-meshes, with no correction. The electrons' responses are plain r²SCAN's. The spectrum is of independent electrons on a finer mesh, with the empty bands raised by HSE06's shift. The index is at 633 nm, from ε∞ in a finite field, with that spectrum's dispersion. A defect's absorption can pull a cell's index below √ε∞.", "check_against_measurements": {"summary": "Against measurements on deposited films, at their measured densities, this method's mean error, and its root-mean-square error in a change, were: Young's modulus 15% high and 31% (9 cases, and 4 with no value); index 31% high and 76% (10 cases, and 7 with no value); dielectric constant κ 4% low and 23% (13 cases, and 1 with no value). Over amorphous materials of all sorts, they were 1% high and 2% for 50 bond lengths, and 1% high and 13% for 53 coordination numbers. The index did no better than predicting no change. No formation energy or thermal conductivity was compared.", "properties": {"Young's modulus": {"bar": "missed, with an error in a change of 31%, against a bar of 22% and 143% for predicting no change", "least_change_taken_as_resolved": "37%"}, "dielectric constant κ": {"bar": "missed, with an error in a change of 23%, against a bar of 15% and 40% for predicting no change", "least_change_taken_as_resolved": "27%"}, "mean bond length": {"bar": "missed, with an error in a change of 2.7% among films, against a bar of 2% and 22% for predicting no change", "least_change_taken_as_resolved": "4%"}, "mean coordination number": {"bar": "missed, with an error in a change of 13% (15% among films), against a bar of 10% and 69% for predicting no change", "least_change_taken_as_resolved": "17%"}}, "failed": {"refractive index": "an error in a change of 76%, against a bar of 3.5% and 18% for predicting no change"}}, "atoms_in_the_cell": {"C": 76, "H": 8, "Si": 22}, "density_g_per_cm3": 1.979, "youngs_modulus_gpa": 143.712, "mean_coordination": 3.245, "mean_bond_length_angstrom": 1.681, "formation_energy_ev_per_atom": 0.506, "pressure_gpa": -3.355, "bulk_modulus_gpa": 94.912, "shear_modulus_gpa": 57.594, "failures": [], "structure_from_the_learned_potential": {"cubic_cell_side_angstrom": 10.889, "positions_angstrom": {"C": [[5.341, 5.723, 3.002], [5.54, 6.543, 8.18], [5.422, 7.627, 0.376], [9.944, 3.859, 1.293], [9.972, 2.44, 1.046], [4.453, 2.841, 0.816], [10.283, 9.516, 4.988], [4.473, 1.795, 6.186], [2.611, 9.474, 3.332], [4.043, 8.755, 7.94], [5.391, 3.846, 5.688], [1.098, 5.772, 9.306], [9.961, 7.082, 8.525], [4.788, 4.471, 2.692], [2.727, 1.269, 0.072], [1.726, 2.554, 7.225], [8.553, 2.552, 4.411], [2.991, 6.706, 0.028], [2.082, 10.689, 5.96], [8.909, 9.088, 9.756], [5.429, 10.76, 8.181], [3.547, 1.055, 9.792], [1.299, 10.223, 3.084], [6.601, 10.116, 7.814], [4.436, 6.929, 10.54], [6.511, 4.237, 7.915], [8.79, 4.492, 0.635], [1.61, 0.412, 0.067], [2.79, 7.249, 6.518], [2.418, 5.944, 9.884], [4.216, 10.08, 8.38], [7.352, 8.468, 1.977], [9.458, 9.097, 3.928], [10.844, 8.706, 6.018], [10.036, 6.453, 4.151], [7.553, 4.731, 1.274], [5.347, 7.971, 7.558], [3.188, 2.238, 1.122], [3.236, 4.339, 8.2], [1.944, 3.783, 8.011], [4.48, 2.908, 5.214], [8.088, 0.807, 2.574], [6.351, 8.133, 1.085], [3.105, 0.088, 8.769], [0.896, 4.631, 8.473], [6.472, 5.698, 7.632], [7.0, 3.927, 9.254], [4.718, 1.748, 9.534], [7.879, 8.041, 7.713], [0.146, 6.893, 9.404], [5.496, 2.081, 7.152], [1.036, 2.993, 2.115], [0.209, 4.211, 2.041], [9.882, 3.34, 6.328], [0.238, 1.928, 1.625], [8.987, 3.522, 5.242], [3.004, 8.315, 2.698], [9.738, 6.197, 7.337], [9.85, 9.299, 10.731], [3.462, 5.423, 9.036], [6.211, 3.574, 10.362], [7.765, 7.475, 3.036], [5.095, 2.718, 10.441], [6.636, 8.749, 7.692], [5.969, 3.422, 6.94], [8.216, 1.689, 3.562], [9.741, 10.321, 0.936], [4.624, 6.222, 9.279], [8.931, 8.144, 8.652], [6.374, 4.161, 0.762], [9.297, 7.66, 3.439], [5.216, 3.81, 1.542], [1.808, 6.506, 5.888], [2.46, 2.801, 2.255], [5.405, 1.31, 8.339], [2.757, 8.291, 7.509]], "H": [[9.761, 7.674, 2.433], [4.05, 3.93, 7.635], [0.571, 9.397, 3.084], [8.01, 9.7, 9.797], [7.74, 1.161, 10.634], [5.592, 4.802, 5.23], [7.525, 10.673, 7.733], [7.196, 7.725, 3.96]], "Si": [[7.17, 5.712, 2.845], [8.735, 1.094, 0.837], [0.573, 5.807, 2.917], [0.636, 0.13, 4.801], [1.252, 9.429, 7.134], [10.11, 4.454, 7.78], [8.54, 5.306, 4.665], [10.843, 6.892, 5.861], [4.441, 7.795, 5.757], [7.976, 6.452, 6.731], [3.375, 9.805, 4.991], [2.359, 5.6, 4.361], [2.879, 1.13, 6.994], [1.48, 10.247, 9.429], [3.461, 3.612, 3.698], [0.558, 0.143, 1.52], [1.926, 7.436, 1.394], [8.58, 9.924, 2.466], [0.328, 2.156, 6.171], [4.132, 6.969, 3.596], [8.706, 4.21, 9.711], [0.555, 8.319, 10.555]]}}, "structure_relaxed_by_dft": {"cubic_cell_side_angstrom": 10.889, "positions_angstrom": {"C": [[5.394, 5.711, 3.03], [5.554, 6.576, 8.192], [5.42, 7.645, 0.381], [9.941, 3.844, 1.324], [9.934, 2.43, 1.082], [4.455, 2.816, 0.852], [10.292, 9.525, 5.002], [4.473, 1.838, 6.204], [2.615, 9.451, 3.342], [4.076, 8.784, 7.957], [5.447, 3.847, 5.652], [1.101, 5.753, 9.294], [9.962, 7.081, 8.524], [4.791, 4.486, 2.693], [2.728, 1.253, 0.087], [1.722, 2.558, 7.185], [8.491, 2.559, 4.397], [2.978, 6.73, 0.022], [2.083, 10.681, 5.968], [8.892, 9.086, 9.751], [5.444, 10.807, 8.166], [3.531, 1.061, 9.806], [1.301, 10.209, 3.087], [6.629, 10.165, 7.757], [4.386, 6.981, 10.519], [6.502, 4.263, 7.915], [8.803, 4.502, 0.633], [1.602, 0.386, 0.063], [2.823, 7.222, 6.555], [2.41, 5.919, 9.871], [4.234, 10.104, 8.385], [7.357, 8.477, 2.005], [9.458, 9.101, 3.933], [10.873, 8.701, 6.005], [10.053, 6.447, 4.161], [7.559, 4.725, 1.288], [5.379, 8.007, 7.576], [3.202, 2.185, 1.158], [3.244, 4.357, 8.144], [1.952, 3.789, 7.968], [4.499, 2.939, 5.196], [8.022, 0.781, 2.567], [6.314, 8.139, 1.129], [3.103, 0.104, 8.76], [0.897, 4.617, 8.453], [6.475, 5.72, 7.644], [6.99, 3.955, 9.264], [4.705, 1.762, 9.542], [7.906, 8.069, 7.668], [0.132, 6.868, 9.415], [5.486, 2.114, 7.158], [1.041, 2.939, 2.141], [0.199, 4.178, 2.098], [9.841, 3.316, 6.334], [0.229, 1.905, 1.617], [8.956, 3.532, 5.227], [3.003, 8.28, 2.698], [9.741, 6.188, 7.32], [9.845, 9.305, 10.719], [3.462, 5.412, 9.034], [6.205, 3.589, 10.366], [7.766, 7.482, 3.066], [5.075, 2.726, 10.455], [6.667, 8.801, 7.658], [6.002, 3.436, 6.928], [8.185, 1.67, 3.556], [9.726, 10.334, 0.928], [4.602, 6.263, 9.273], [8.94, 8.152, 8.63], [6.392, 4.148, 0.773], [9.301, 7.669, 3.453], [5.217, 3.794, 1.569], [1.815, 6.494, 5.91], [2.461, 2.773, 2.283], [5.414, 1.33, 8.358], [2.782, 8.279, 7.516]], "H": [[9.766, 7.676, 2.444], [4.06, 3.98, 7.561], [0.567, 9.384, 3.118], [7.975, 9.676, 9.803], [7.736, 1.172, 10.578], [5.726, 4.769, 5.161], [7.545, 10.741, 7.679], [7.188, 7.667, 3.997]], "Si": [[7.213, 5.697, 2.844], [8.684, 1.098, 0.832], [0.568, 5.79, 2.937], [0.629, 0.122, 4.797], [1.263, 9.419, 7.148], [10.089, 4.441, 7.786], [8.578, 5.308, 4.662], [10.849, 6.876, 5.89], [4.483, 7.754, 5.787], [7.972, 6.451, 6.725], [3.355, 9.75, 5.022], [2.353, 5.601, 4.378], [2.872, 1.137, 6.999], [1.496, 10.213, 9.415], [3.448, 3.646, 3.706], [0.546, 0.122, 1.52], [1.887, 7.401, 1.4], [8.6, 9.924, 2.457], [0.306, 2.178, 6.122], [4.149, 6.941, 3.618], [8.701, 4.302, 9.711], [0.55, 8.313, 10.553]]}}, "run_times": ["melt and quenches on learned NEPs in LAMMPS, and an anneal on PET-MAD-S 1.6, 6 runs (102 to 106 atoms): 3,799 to 5,670 s each on 4 vCPUs (AMD EPYC).", "r²SCAN+rVV10 relaxation in VASP, 6 runs (102 to 106 atoms): 407 to 1,480 s each on 16 vCPUs (AMD EPYC, Intel Xeon).", "r²SCAN response to a field in VASP, 2 runs (106 atoms): 1,440 to 3,222 s each on 16 vCPUs (AMD EPYC, Intel Xeon).", "a step, with no result, 2 runs: 7,847 to 11,331 s each on 16 vCPUs (AMD EPYC).", "r²SCAN+rVV10 force constants in VASP, 2 runs (106 atoms): 597 to 1,168 s each on 16 vCPUs (AMD EPYC).", "r²SCAN+rVV10 elastic constants in VASP, 6 runs (102 to 106 atoms): 700 to 1,260 s each on 16 vCPUs (AMD EPYC, Intel Xeon).", "HSE06 levels in VASP, 4 runs (102 to 106 atoms): 98 to 134 s each on 16 vCPUs (AMD EPYC, Intel Xeon).", "r²SCAN optical spectrum in VASP, 4 runs (102 to 106 atoms): 359 to 584 s each on 16 vCPUs (AMD EPYC, Intel Xeon).", "r²SCAN response to a field in VASP, with no result, 2 runs: 80 to 101 s each on 16 vCPUs (AMD EPYC)."]}